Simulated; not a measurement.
{"formula": "In5SnBi2", "space_group": "Pbam", "property": "relaxed structure and formation energy", "method": {"name": "r²SCAN+rVV10", "program": "dft"}, "notes": ["DFT took every step of the relaxation. No distortion of lower symmetry was looked for, except any that an order of spins or orbitals brings, so the crystal may be unstable against one.", "The values with spin–orbit coupling rest on a further run, with no atom moved. All the others leave it out.", "The hull is built from a list of measured and predicted phases of these elements, in the same method. Most of those were relaxed by a learned potential and then loosely by DFT, which in a few left the potential's cell as it was.", "Without spin–orbit coupling, which lowers free atoms of Tl, Pb, Bi and Po, the cohesive energy is too high.", "The states at the Fermi level are averaged over about 0.1 eV.", "A label such as In1 counts that element's sites, in the structure's order.", "The formation energy is relative to fcc In, grey Sn and rhombohedral Bi.", "Our list of phases has no other structure of this formula, so none was compared."], "caution": "Some of these results are doubtful; see the notes after them.", "structure": {"cell": {"a": 7.378, "b": 13.985, "c": 4.292}, "sites": [["In", "2a", 0, 0, 0], ["In", "4g", -0.0106, 0.2435, 0], ["In", "4h", 0.2599, 0.8761, 0.5], ["Sn", "2c", 0, 0.5, 0], ["Bi", "4h", 0.2433, 0.6271, 0.5]], "relaxed_in": "r²SCAN+rVV10", "before_relaxation": {"source": "a calculated one from the Alexandria database", "space_group": "Pbam", "cell": {"a": 7.003, "b": 14.027, "c": 4.726}, "sites": [["In", "2a", 0, 0, 0], ["In", "4g", 0.0071, 0.252, 0], ["In", "4h", 0.2426, 0.8748, 0.5], ["Sn", "2c", 0, 0.5, 0], ["Bi", "4h", 0.2425, 0.6243, 0.5]]}}, "values": {"formation_energy_eV_per_atom": 0.057, "energy_above_hull_meV_per_atom": 77, "cohesive_energy_eV_per_atom": 2.67, "band_gap_eV": 0.0, "states_at_fermi_level_per_eV_per_atom": 0.44, "unenhanced_sommerfeld_coefficient_mJ_per_K2_per_mol_of_atoms": 1.03, "density_g_per_cm3": 8.33, "volume_Å3_per_atom": 27.68, "magnetic_order": "none", "formation_energy_with_spin_orbit_eV_per_atom": 0.057, "band_gap_with_spin_orbit_eV": 0.0, "states_at_fermi_level_with_spin_orbit_per_eV_per_atom": 0.47, "dimensions_of_bonding": 3, "is_polar": false, "nearest_neighbours_Å": {"In–In": 3.28, "In–Sn": 3.28, "In–Bi": 3.29}, "neighbours": {"In1": "6 In (4 at 3.36 and 2 at 3.41 Å), 4 Bi at 3.37 Å and 2 Sn at 3.69 Å [cuboctahedron]", "In2": "7 In at 3.28 to 3.69 Å, 4 Bi (2 at 3.29 and 2 at 3.34 Å) and 1 Sn at 3.59 Å [cuboctahedron]", "In3": "2 Sn at 3.28 Å, 6 In (2 at 3.28, 2 at 3.36 and 2 at 3.39 Å) and 3 Bi (1 at 3.48, 1 at 3.51 and 1 at 3.57 Å)", "Sn": "8 In (4 at 3.28, 2 at 3.59 and 2 at 3.69 Å) and 4 Bi at 3.31 Å [cuboctahedron]", "Bi": "9 In at 3.29 to 3.57 Å and 2 Sn at 3.31 Å"}, "lowest_mixture_of_other_formulas": [{"formula": "InBi", "space_group": "F-43m", "share_of_atoms": 0.5, "formation_energy_eV_per_atom": -0.04, "structure_is_from": "the Materials Project"}, {"formula": "In", "share_of_atoms": 0.375}, {"formula": "Sn", "share_of_atoms": 0.125}], "energy_above_that_mixture_meV_per_atom": 77}, "notes_on_the_results": {"notes": ["Started from a learned potential's guess instead, DFT relaxes the crystal into another form, which isn't clearly lower.", "The InBi in the mixture lies 13 meV per atom below a measured form, which is in space group P4/nmm (COD 9008957).", "No lower state came from starting with parallel or opposed spins."], "on_the_method": {"known_error": "On compounds with a large volume per atom in our tests, it missed measured formation enthalpies by 0.06 eV per atom and volumes by 1.7% on average. Its competing phases and elements may have used any of our builds. Put on one zero, their energies agreed within 0.13 meV per atom in nine of ten, but about one magnetic run in fifty ended in another state."}}, "run_times": {"relaxation_and_ground_state": ["The learned potential PET-MAD, first guess at the structure, which DFT may not use (16 atoms): 17 s on 4 vCPUs (Intel Xeon).", "r²SCAN+rVV10 single point, 4 runs (16 atoms): from 22 s (72 k-points, light settings) to 38 s (24 k-points, spin-polarised) on 4 vCPUs (Intel Xeon), summing to 2.0 min.", "r²SCAN+rVV10 single point, 15 runs (light settings): from 8 s (16 atoms, 72 k-points, spin-polarised) to 51 s (32 atoms, 48 k-points, spin-polarised) on 16 vCPUs, summing to 4.2 min.", "r²SCAN+rVV10 relaxation, 7 runs (16 atoms): from 7 s (32 k-points, 4 steps) to 52 s (216 k-points, 10 steps) on 16 vCPUs, summing to 3.7 min.", "r²SCAN+rVV10 single point with band energies (16 atoms, 96 k-points, bands at 127 k-points): 26 s on 16 vCPUs (AMD EPYC).", "r²SCAN+rVV10 single point with density of states (16 atoms, 48 k-points, 384-point k-mesh for the density of states): 17 s on 16 vCPUs (Intel Xeon).", "r²SCAN+rVV10+SOC single point with density of states (16 atoms, 48 k-points, 384-point k-mesh for the density of states): 76 s on 16 vCPUs (Intel Xeon).", "Together these used 2.8 vCPU-hours."]}}